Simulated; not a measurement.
{"formula": "DyReB4", "space_group": "Pbam", "property": "electric field gradients and quadrupole couplings", "method": {"name": "r²SCAN", "program": "our DFT code", "known_error": "In our tests on 74 crystals, 83 quadrupole couplings of various elements lay typically 10% from the measured ones, and within 25% four times in five, though small ones can be far off."}, "notes": ["The gradients are for atoms at rest. Vzz is the tensor's principal value of largest size. A coupling is the size of eQVzz/h, for the isotope's tabulated quadrupole moment Q (Stone, IAEA, INDC(NDS)-0833, 2021). A site's number counts its element's sites in the structure's order. The gradients are calculated with harder PAW data than usual, which can change the gradients at elements other than Re by about a tenth.", "Spin–orbit coupling is left out, which can move the gradients at and beside Re. In our tests it moved some heavy elements' by next to nothing, and Bi's in Bi₂Se₃ by over half.", "In our tests on five metals of lanthanides with 4f in the core, each relaxed in both codes, our DFT code's and VASP's gradients at atoms other than the lanthanide and Pt differed by up to a quarter, and small ones and their asymmetries by more.", "Any hyperfine field from the 4f moments of Dy is left out.", "The remaining notes are on the crystal's structure and ground state.", "Dy is calculated as trivalent, with its 4f electrons held in the core, so their moment and levels are left out. Its PAW file is pslibrary's, regenerated with an added f projector that was set by agreement with VASP.", "The ground state's values with spin–orbit coupling are our DFT code's without it, plus the changes that VASP finds in r²SCAN, since our DFT code can't add it with our PAW files that hold 4f electrons in the core."], "caution": "Some of these results are doubtful; see the notes after them.", "structure": {"cell": {"a": 5.957, "b": 11.523, "c": 3.606}, "sites": [["Dy", "4g", 0.1261, 0.1502, 0], ["Re", "4g", 0.1324, 0.4131, 0], ["B", "4h", 0.0231, 0.6919, 0.5], ["B", "4h", 0.1138, 0.5473, 0.5], ["B", "4h", 0.137, 0.9686, 0.5], ["B", "4h", 0.2132, 0.8154, 0.5]], "relaxed_in": "r²SCAN", "starting_structure": "a calculated one from the Materials Project"}, "values": {"sites": {"Dy": {"Vzz_1e21_V_per_m2": null}, "Re": {"Vzz_1e21_V_per_m2": 9.26, "asymmetry": 0.46, "Vzz_axis": "at 87° to its shortest bond (to B)", "isotope": "187Re", "quadrupole_coupling_size_MHz": 434, "highest_NQR_line_MHz": 125}, "B1": {"Vzz_1e21_V_per_m2": -0.74, "asymmetry": 0.49, "isotope": "11B", "quadrupole_coupling_size_MHz": 0.729, "highest_NQR_line_MHz": 0.379}, "B2": {"Vzz_1e21_V_per_m2": 0.73, "asymmetry": 0.47, "isotope": "11B", "quadrupole_coupling_size_MHz": 0.714, "highest_NQR_line_MHz": 0.37}, "B3": {"Vzz_1e21_V_per_m2": -0.8, "asymmetry": 0.76, "isotope": "11B", "quadrupole_coupling_size_MHz": 0.786, "highest_NQR_line_MHz": 0.429}, "B4": {"Vzz_1e21_V_per_m2": -0.62, "asymmetry": 0.9, "isotope": "11B", "quadrupole_coupling_size_MHz": 0.613, "highest_NQR_line_MHz": 0.345}}}, "ground_state": {"method": "r²SCAN", "program": "our DFT code", "energy_above_hull_meV_per_atom": 0, "magnetic_order_without_4f_moments": "none"}, "notes_on_the_results": {"notes": ["In 10²¹ V/m², Vzz comes out as −7.22 (asymmetry 0.85) at Dy. That isn't given as a value, since the 4f electrons are frozen as a round shell, which leaves out their own gradient.", "By Löwdin's projections, Re's d orbitals hold 5.78 electrons, and dxy + dx²−y² − (dxz + dyz)/2 − dz² is −0.09, with z along the axis of Vzz. These counts move charge from anions to cations, so they compare only between sites with like neighbours, and to about 0.03 electron. A positive imbalance makes Vzz more positive, but uneven p orbitals, which aren't counted, often outweigh it.", "At B1, B2, B3 and B4, a coarser mesh of k-points may change the gradient by up to a quarter, or by 0.04 × 10²¹ V/m² where it is small.", "Where the asymmetry is near 1, Vzz's sign and axis say little."]}, "run_times": {"this_property": ["Our DFT code, r²SCAN single point with electric field gradients, 2 runs (24 atoms, 800 eV cutoff): 28 s (360 k-points) and 47 s (728 k-points) on 16 vCPUs (AMD EPYC).", "Our DFT code, r²SCAN single point (24 atoms, 360 k-points): 19 s on 16 vCPUs (AMD EPYC).", "Together these used 25 vCPU-minutes."]}}